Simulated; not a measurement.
{"material": "amorphous Ge₂₂Te₄₆Se₃₂", "nominal_atomic_percent": {"Ge": 22.0, "Se": 32.0, "Te": 46.0}, "how_its_cells_were_made": "A learned potential (a NEP) cooled 6 melts of about 100 atoms (starting temperature 1200 K) at 0.7 K/ps, under 0.3 GPa, and another, PET-MAD, annealed them. VASP, in r²SCAN+rVV10 without spin, then relaxed each glass's atoms and volume at 0 K. The melts were cooled under a load, which was chosen to bring six trial glasses near their measured densities. So fast a quench leaves more disorder than a real glass has, and the composition may really crystallise or unmix.", "cell": "Number 3 of 6. One cell's values scatter about the glass's.", "atoms_in_the_cell": {"Ge": 22, "Se": 32, "Te": 46}, "structure": {"method": "A learned potential's quench, last relaxed in r²SCAN+rVV10 by our DFT code.", "cubic_cell_side_angstrom": 15.085, "positions_angstrom": {"Ge": [[6.55, 7.83, 7.63], [6.87, 12.15, 2.75], [2.47, 2.89, 1.55], [3.77, 8.81, 8.64], [12.69, 5.68, 13.41], [8.26, 4.75, 14.24], [2.88, 14.24, 6.39], [13.31, 3.87, 6.77], [0.96, 2.24, 4.92], [14.58, 7.24, 5.82], [13.57, 9.85, 8.09], [7.7, 4.92, 5.94], [11.0, 4.01, 1.44], [8.76, 7.41, 11.83], [0.6, 11.25, 13.58], [5.77, 13.26, 6.07], [3.14, 6.4, 1.05], [11.11, 12.67, 6.3], [0.98, 5.86, 7.39], [7.78, 4.97, 2.59], [8.14, 10.58, 5.75], [0.08, 7.58, 14.01]], "Se": [[14.41, 4.73, 8.69], [6.44, 5.01, 0.63], [2.1, 13.13, 13.84], [3.64, 4.65, 2.61], [4.91, 0.0, 7.33], [8.81, 9.78, 11.83], [9.91, 5.99, 2.2], [3.72, 12.18, 5.53], [8.66, 8.53, 6.82], [0.35, 2.65, 2.64], [12.63, 14.24, 9.69], [5.08, 10.66, 12.45], [14.1, 1.68, 6.17], [10.04, 5.29, 5.81], [14.87, 5.77, 12.45], [6.62, 10.14, 3.99], [6.71, 6.25, 4.24], [13.66, 5.21, 4.84], [13.05, 4.4, 0.34], [7.24, 11.99, 7.43], [4.59, 8.46, 6.41], [2.14, 0.23, 4.41], [9.33, 6.86, 14.09], [7.3, 4.08, 12.2], [10.13, 11.22, 4.66], [5.94, 8.91, 9.7], [2.36, 10.47, 9.55], [6.97, 2.69, 5.64], [9.48, 2.86, 15.08], [6.75, 5.5, 8.04], [12.66, 7.9, 7.11], [6.89, 14.08, 4.16]], "Te": [[0.65, 7.05, 1.43], [11.43, 11.37, 8.54], [0.73, 11.96, 2.65], [10.56, 0.2, 2.94], [12.92, 1.78, 12.85], [13.33, 14.44, 14.18], [10.57, 6.61, 10.15], [1.93, 0.73, 11.36], [12.61, 8.2, 14.08], [11.19, 4.43, 11.68], [2.26, 2.15, 8.8], [13.73, 9.16, 10.61], [5.34, 2.03, 14.35], [10.13, 0.03, 6.49], [13.49, 13.1, 5.42], [14.16, 11.16, 0.61], [4.02, 0.75, 1.31], [0.74, 14.76, 0.21], [12.86, 13.74, 2.82], [4.67, 1.44, 11.63], [10.26, 0.01, 9.25], [0.87, 14.11, 8.02], [3.34, 5.48, 13.71], [7.72, 14.46, 15.06], [7.57, 13.47, 10.76], [7.77, 2.44, 3.22], [2.56, 3.94, 6.22], [3.3, 10.19, 2.01], [6.33, 6.41, 11.45], [9.1, 14.8, 12.78], [0.18, 9.33, 4.21], [9.11, 12.47, 1.45], [13.76, 11.64, 11.81], [5.23, 13.24, 12.14], [1.55, 3.47, 14.28], [5.07, 8.05, 1.48], [10.81, 3.54, 7.5], [13.92, 1.29, 10.34], [1.96, 9.09, 13.07], [0.79, 10.25, 6.77], [11.84, 2.61, 3.44], [2.55, 13.17, 10.03], [3.73, 4.05, 10.31], [2.37, 6.69, 9.53], [5.01, 12.02, 0.91], [7.18, 10.25, 13.77]]}}, "density": {"method": "The volume that VASP's r²SCAN+rVV10 gave after the learned potential's quench.", "known_error": "It was about 4% under the measured density in 32 chalcogenide glasses and films.", "g_per_cm3": 4.83}, "thermal_conductivity": {"method": "Calculated by the harmonic theory of Allen and Feldman, in r²SCAN+rVV10 without spin, by our plane-wave PAW DFT code. That relaxed the cell's atoms again at its volume, to 0.003 eV/Å, and found its force constants by perturbation theory, at 300 eV and Γ. They were interpolated to 4×4×4 wavevectors, with the long-ranged forces of the Born charges. A mode's diffusivity sums its couplings to the others by the heat flux, and we gave that sum's delta function a Gaussian's standard deviation of 0.32 meV, which is four spacings of the lower half of the modes. The modes have Bose–Einstein statistics, and the structure is frozen at every temperature. Anharmonicity, the long free paths of sound waves, any electrons' heat and a film's interfaces are left out.", "known_error": "It usually reads low, and it failed its check on changes. For about 35 chalcogenide glasses and films at room temperature, it gave a median of about 0.75 of the measured value, and 0.6 to 1.15 for eight in ten. Most bulk selenides read about 0.7, as did Ge₂Sb₂Te₅, the best-measured film, while one laboratory's films and two Te-rich glasses mostly read high. It followed the changes among bulk Ge–Ga–Se glasses, but among like tellurides it did worse than assuming none. Other temperatures are unchecked, and many such glasses soften or crystallise below 600 K.", "at_300_k_w_per_m_k": 0.122, "along_x_y_and_z_at_300_k_w_per_m_k": [0.111, 0.133, 0.122], "by_temperature_w_per_m_k": {"100 K": 0.114, "150 K": 0.119, "200 K": 0.12, "250 K": 0.121, "300 K": 0.122, "400 K": 0.122, "500 K": 0.123, "600 K": 0.123}}, "dielectric_response": {"method": "Perturbation theory in r²SCAN+rVV10 by our DFT code, on one shifted k-point, with the ions' part from the harmonic modes at Γ. One soft mode can dominate that part in a cell.", "known_error": "These weren't checked against measurements, and defect levels in a quenched cell's gap can inflate them. In 99 chalcogenide cells the electronic constant was a median 6% above that of a method in VASP, and the static one 9%. In this cell, the program warned that the k-points may be too few for this response.", "electronic_dielectric_constant": 11.2, "static_dielectric_constant": 22.2, "mean_born_charges_e": {"Ge": 2.32, "Se": -1.46, "Te": -0.09}}, "run_times": ["r²SCAN+rVV10 relaxation, perturbation theory with a field and Allen–Feldman sums in our DFT code (100 atoms): 3,207 s on 16 vCPUs (AMD EPYC)."]}